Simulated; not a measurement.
{"formula": "Mo3SeBr7", "space_group": "P3m1", "property": "band gap", "method": {"name": "HSE06, without phonons or spin–orbit coupling", "program": "dft", "known_error": "In our one test on a magnet of a 4d or 5d metal HSE06's gap was about 2 eV wider than the measured one, and in 44 magnetic insulators of 3d metals it missed by 0.7 eV on average."}, "notes": ["The least direct gap is taken within one spin.", "An atomic sphere holds only a third to three quarters of a 4d or 5d ion's spin.", "The remaining notes are on the crystal's structure and ground state.", "r²SCAN+U+rVV10 can choose the wrong magnetic order, or give one to a crystal that really has none."], "caution": "The crystal's structure or ground state is in some doubt; see the notes after the results.", "values": {"band_gap_eV": 2.06, "gap_type": "between opposite spins", "valence_top_at": "L", "conduction_bottom_at": "Γ", "least_direct_gap_eV": 2.68, "least_direct_gap_at": "L", "sizes_of_the_largest_moments_within_atomic_spheres_μB": {"Mo": 2.27}}, "structure": {"cell": {"a": 7.632, "c": 6.128}, "sites": [["Mo", "3d", 0.1636, 0.8364, 0], ["Se", "1a", 0, 0, 0.2316], ["Br", "1b", "1/3", "2/3", 0.7426], ["Br", "3d", 0.4965, 0.5035, 0.2365], ["Br", "3d", 0.837, 0.163, 0.754]], "relaxed_in": "r²SCAN+U+rVV10 (U = 2.7 eV on Mo)", "starting_structure": "a calculated one, made by putting other elements into a structure from the Materials Project or the Crystallography Open Database and relaxing it with the learned potential PET-OMat"}, "ground_state": {"method": "r²SCAN+U+rVV10", "program": "dft", "energy_above_hull_meV_per_atom": 11, "band_gap_eV": 2.4, "magnetic_order": "ferromagnetic", "kind_of_order_is_decided_in_this_method": false}, "notes_on_the_results": {"notes": ["The valence top is in the majority spin, and the conduction bottom in the other.", "The remaining notes are on the crystal's structure and ground state.", "The crystal's relaxation moved far from the starting structure.", "The magnetic order is undecided, since the runs disagree on how the lowest states rank.", "A U works against bonds between atoms of Mo or W, and favours moments in their place. In this crystal, atoms of Mo or W have moments, and their polyhedra share edges or faces. Not all such neighbours really bond. But if these do, their moments, their couplings and the gap may be false, and a form with shorter bonds may be more stable.", "The gap in r²SCAN+U+rVV10 may be too narrow, but a U on Mo or W can also open a gap in a crystal that is really a metal."]}, "run_times": {"this_property": ["HSE06 single point with band energies (11 atoms, 36 k-points, bands at 2 k-points, spin-polarised): 45 s on 16 vCPUs (Intel Xeon).", "PBEsol+U single point (11 atoms, 9 k-points, spin-polarised): 12 s on 4 vCPUs (Intel Xeon).", "HSE06 single point (11 atoms, 36 k-points, spin-polarised): 34 s on 16 vCPUs (Intel Xeon).", "Together these used 22 vCPU-minutes."]}}